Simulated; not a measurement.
{"formula": "CrSiF6·4H2O", "space_group": "P2_1/c", "property": "magnetic ground state among collinear orders", "method": {"name": "r²SCAN+U+rVV10 (U = 1 eV on Cr)", "program": "dft", "known_error": "On oxides and halides with a U in our tests, it told rightly whether a magnet has a net moment or is an antiferromagnet in 158 of 184, missed measured ordered moments by 0.3 μB on average, and gave an order to 10 of 11 that really have none. Its competing phases and elements may have used one too. Put on one zero, their energies agreed within 0.13 meV per atom in nine of ten, but about one magnetic run in fifty ended in another state."}, "notes": ["The moments are spins alone, and a site's is that within a sphere whose radius is about 0.4 of its atom's shortest bond.", "This is the lowest state found from 13 collinear starts.", "In our tests on five chlorides and bromides, the gap in r²SCAN with a U was up to 1.5 eV too narrow. We have tested no fluoride, whose gap may be several eV too narrow."], "caution": "Some of these results are doubtful; see the notes after them.", "values": {"magnetic_order": "ferromagnetic", "kind_of_order_is_decided_in_this_method": false, "net_moment_μB_per_formula_unit": 4.0, "magnetisation_T": 0.26, "site_moments_μB": {"Cr": 3.17}}, "structure": {"cell": {"a": 5.179, "b": 9.613, "c": 7.346, "beta": 105.05}, "sites": [["Cr", "2a", 0, 0, 0], ["H", "4e", 0.2173, 0.15, 0.778], ["H", "4e", 0.2132, 0.241, 0.9524], ["H", "4e", 0.25, 0.7275, 0.4436], ["H", "4e", 0.2542, 0.6273, 0.2773], ["Si", "2d", 0.5, 0, 0.5], ["O", "4e", 0.1156, 0.168, 0.8706], ["O", "4e", 0.2561, 0.6295, 0.4105], ["F", "4e", 0.2509, 0.6038, 0.0361], ["F", "4e", 0.301, 0.056, 0.2958], ["F", "4e", 0.3916, 0.1343, 0.6138]], "relaxed_in": "r²SCAN+U+rVV10 (U = 1 eV on Cr)", "starting_structure": "a calculated one from the Materials Project"}, "ground_state": {"method": "r²SCAN+U+rVV10", "program": "dft", "energy_above_hull_meV_per_atom": 9}, "notes_on_the_results": {"notes": ["The lowest orders that were compared lie within 1 meV per magnetic atom of each other, so in this method the crystal would order only below about 10 K, if at all, unless other pairs of spins couple more strongly.", "The magnetic order is undecided, since the lowest states are too close to rank with confidence. One of them has opposed spins and no net moment, and the values are for another.", "The electrons with a U may settle in several states, and this is the lowest that a search found in this cell."]}}